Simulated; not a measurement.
{"formula": "La2WC3", "space_group": "Cmce", "property": "Bader charges", "method": {"name": "r²SCAN, with Bader's analysis of the density", "program": "our DFT code", "known_error": "In our tests on over 100 crystals, our DFT code's and VASP's mean charges of an element differed by 0.01 e in the median, and by about 0.3 e at most, in perchlorates, where our DFT code's match a calculation with all the electrons."}, "notes": ["Sites are numbered by element in the order of the structure's list, and are given only where an element's atoms differ by 0.05 e or more.", "A Bader charge is not an oxidation state: in a salt it's usually smaller, and in an alloy it also counts how the atoms share the space.", "Our own script averages the atoms' charges, and gives any maximum of the density on a bond between two like atoms of a non-metal or metalloid to those atoms.", "The values leave out spin–orbit coupling.", "The remaining notes are on the crystal's structure and ground state.", "In an intermetallic compound, boride, carbide or silicide of a transition metal, the gap in r²SCAN can be too wide as well as too narrow."], "values": {"mean_charges_e": {"La": 1.74, "W": 1.63, "C": -1.7}, "charges_of_unlike_sites_e": {"C1": -1.61, "C2": -1.82, "C3": -1.68}, "mean_basin_volumes_Å3": {"La": 21.4, "W": 13.7, "C": 17.8}}, "structure": {"cell": {"a": 5.956, "b": 11.509, "c": 12.801}, "sites": [["La", "8f", 0, 0.0476, 0.1469], ["La", "8f", 0, 0.1384, 0.5784], ["W", "8f", 0, 0.2501, 0.8383], ["C", "8e", 0.25, 0.3003, 0.25], ["C", "8f", 0, 0.0821, 0.369], ["C", "8f", 0, 0.1555, 0.963]], "relaxed_in": "r²SCAN", "starting_structure": "a calculated one from the Alexandria database"}, "ground_state": {"method": "r²SCAN", "program": "our DFT code", "energy_above_hull_meV_per_atom": 0, "magnetic_order": "none"}, "run_times": {"this_property": ["Our DFT code, r²SCAN single point with Bader charges (24 atoms, 120 k-points): 32 s on 16 vCPUs (Intel Xeon)."]}}